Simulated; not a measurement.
{"step": "BOH* → OH* + B*", "face": "Mo(111)", "about": "Part of a network of reactions for the thermal atomic layer deposition of Mo on itself. The slab was cut from the crystal at rev-vdW-DF2's lattice (a = 3.149 Å), and is 9.7 Å thick, with its lowest 50% of atoms held. In rev-vdW-DF2 its surface energy is 8% above that of the lowest face that was tried, (110). In rev-vdW-DF2's tests of this slab with Cl, CO and an adatom, a finer k-mesh than the energies' moved an energy of adsorption by up to 0.03 eV (1.5%), a wider cell (where the site was the same) by 0.010 eV (0.6%), and more held layers by 0.06 eV (3.7%), where the percentages are of those energies' mean size.", "method": "Plane-wave PAW DFT in our DFT code. rev-vdW-DF2 made the structures and vibrations, from starts that learned potentials proposed, and r²SCAN+rVV10, optB88-vdW and RPBE are single points on those structures. optB88-vdW is close kin to rev-vdW-DF2, so their agreement shows little, and RPBE has no dispersion, so it binds large fragments too weakly. A star marks what is adsorbed. Each fragment is alone in its cell on a clean face, where a film that grows is crowded and rough. Energies are electronic, with no zero-point energy unless they say so. The slab is Mo84, with its lowest 42 atoms held, in a cell of 1.20 nm² by 25 Å, with a dipole correction. Its k-mesh is 2×2 shifted for structures and 3×3 shifted for energies, which are extrapolated from a Gaussian smearing of 0.2 eV. Each energy had a search for lower electronic states. rev-vdW-DF2's also tested for a magnet, and the other methods have spin only where it found one. Wavenumbers are with the slab held still, so by the reduced mass the stretch of a bond to one of its atoms is too low, by up to about half where that atom is much the lighter. Reactants and products are each at their lowest found, and apart, from runs that aren't among those timed here. Atoms count as bonded within 1.22 times the sum of their covalent radii plus 0.1 Å, and hollows of different stacking aren't told apart.", "search": "The learned potential PET-MAD began 18 scans and 40 guesses with the bonds half made, and refined the lowest, which it also tried at 24 other places. Another learned potential climbed from 32 copies of the lowest tops. DFT tried 2 of the lowest paths, and a lower one may exist. Moves between sites and conformers are taken to be faster than the step. One calculator jumped between all these structures, which is the likely cause of any warning on its trajectory's energy.", "known_errors": ["Against 15 barriers of small molecules on Ru, Rh, Ir and NiAl, derived from measurements (three are those of functionals that match molecular beams, one of them RPBE), the mean absolute error was 0.41 eV (46% of the mean size) in rev-vdW-DF2, 0.50 (55%) in r²SCAN+rVV10, 0.35 (39%) in optB88-vdW and 0.16 (18%) in RPBE. On average rev-vdW-DF2 put the 7 from the gas 0.56 eV (77%) too low, the 5 splittings on the surface 0.29 eV (31%) too low and the 3 recombinations 0.28 eV (22%) too high. In rev-vdW-DF2, 29 differences between them of over 0.2 eV (0.87 on average) were 58% off, and 86% had the right sign. So rev-vdW-DF2 missed our pass mark (0.2 eV and 25%, with differences under 50% off and 85% right in sign). RPBE met it. Trends between faces are barely tested. No measured case had a halogen, a precursor or a large ligand, or was on Mo or a silicide.", "A random 162 steps were searched again on PET-MAD alone, about three times as hard and from another seed. In rev-vdW-DF2 its top was over 0.1 eV lower (about 14% of a typical barrier) in 24, and that much higher in 11. Only 10 of the lower ones were converged saddles that lead to the products, and those were at most 0.5 eV lower.", "As a test of the program alone, VASP made r²SCAN+rVV10 single points on the same structures for 1099 steps of smaller fragments without spin. Its barriers differed from our DFT code's by a mean 0.004 eV (0.6% of their mean size), and by at most 0.03."], "outcome": "The top is a saddle that was converged on DFT's forces, with a negative curvature along its mode. DFT relaxations from its two sides gave the structures before and after it. Those could stop at 0.05 eV/Å, so either may be a shelf and no true minimum.", "top_above_the_reactants_eV": {"rev-vdW-DF2": 0.66, "r²SCAN+rVV10": 0.6, "optB88-vdW": 0.66, "RPBE": 0.75, "range": "0.15 eV, 22% of their mean size (0.06 eV without RPBE)"}, "reaction_energy_eV": {"rev-vdW-DF2": -0.01, "r²SCAN+rVV10": -0.14, "optB88-vdW": -0.04, "RPBE": -0.06, "range": "0.13 eV, of values near zero (0.13 eV without RPBE)", "signs": "too near zero to tell"}, "rates": {"about": "By transition-state theory, at kT/h over the highest in free energy of the top and the two sides, with no tunnelling, diffusion or count of equivalent paths. Where two fragments meet, a constant is per site, and is to be multiplied by both coverages. The adsorbate's atoms vibrate harmonically on a rigid slab, with imaginary modes and those under 50 cm⁻¹ raised to that, which understates the entropy of what is loosely bound.", "°C": [200, 300, 400], "forward": {"rev-vdW-DF2_zero_point_change_to_the_top_eV": -0.06, "rev-vdW-DF2_prefactor_over_the_top_at_300_°C_per_s": "9.8e+12", "log10_rate_constant_per_s": {"rev-vdW-DF2": [6.6, 7.8, 8.6], "r²SCAN+rVV10": [7.2, 8.3, 9.0], "optB88-vdW": [6.6, 7.7, 8.6], "RPBE": [5.6, 6.9, 7.9], "range": [1.6, 1.4, 1.1], "range_without_RPBE": [0.6, 0.6, 0.4]}}, "backward": {"rev-vdW-DF2_zero_point_change_to_the_top_eV": -0.01, "rev-vdW-DF2_prefactor_over_the_top_at_300_°C_per_s": "2.7e+12", "log10_rate_constant_per_s": {"rev-vdW-DF2": [5.4, 6.6, 7.5], "r²SCAN+rVV10": [4.7, 6.0, 7.0], "optB88-vdW": [5.1, 6.4, 7.3], "RPBE": [3.9, 5.4, 6.4], "range": [1.5, 1.2, 1.1], "range_without_RPBE": [0.7, 0.6, 0.5]}}}, "in_rev-vdW-DF2": {"apart": {"BOH*": "B to 4 Mo; O to 1 Mo", "B*": "B to 7 Mo", "OH*": "O to 2 Mo"}, "along_the_path": {"before": {"eV_against_the_top_on_the_structures_mesh": -0.66, "parting_B1–O2_Å": 1.44, "bonded": "B to 4 Mo; O to 1 Mo"}, "top": {"eV_against_the_top_on_the_structures_mesh": 0.0, "parting_B1–O2_Å": 1.98, "bonded": "B to 6 Mo; O to 3 Mo"}, "after": {"eV_against_the_top_on_the_structures_mesh": -0.21, "parting_B1–O2_Å": 2.59, "bonded": "B to 6 Mo; O to 3 Mo"}}, "at_the_top": {"bonds_to_the_slab_Å": {"B1–Mo(s)": [2.14, 2.18, 2.6, 2.62, 2.68, 2.7], "O2–Mo(s)": [2.28, 2.39, 2.42]}, "own_bonds_Å": {"O2–H3": 0.98}, "bader_charge_e": -1.1, "bader_charges_e": {"B1": -0.45, "O2": -1.2, "H3": 0.55}, "work_function_eV": {"clean": 4.27, "with_it": 4.04}, "d_band_centre_of_the_bonded_atoms_when_clean_eV": -0.17, "largest_move_of_a_slab_atom_Å": 0.24, "wavenumbers_cm-1": "276i 108 132 330 363 499 654 656 3520", "structure_Å": "B1 0.00 0.00 0.43; O2 0.62 -1.71 1.21; H3 0.70 -1.96 2.15; Mo(s) 0.15 -0.38 -1.67; Mo(s) -2.36 0.10 -0.67; Mo(s) 1.82 1.54 -0.67; Mo(s) -0.69 2.03 0.03; Mo(s) 2.53 -0.86 0.05; Mo(s) -1.44 -2.24 0.05; Mo(s) 1.02 -2.91 -0.69"}}, "run_times": ["a search for a fragment's poses with the learned potential PET-MAD (87 atoms): 157 s on 16 vCPUs (AMD EPYC).", "a search for a step's saddles with the learned potential PET-MAD (87 atoms): 334 s on 16 vCPUs (Intel Xeon).", "rev-vdW-DF2 search for a saddle and its ends in our DFT code, with the learned potential PET-MAD choosing the steps (87 atoms): 713 s on 16 vCPUs (AMD EPYC).", "rev-vdW-DF2 relaxation of a slab in our DFT code (84 atoms): 71 s on 16 vCPUs (Intel Xeon).", "rev-vdW-DF2 single point on a slab in our DFT code, with a search for lower electronic states, 3 runs (84 to 87 atoms): 55 to 929 s each on 16 vCPUs (AMD EPYC, Intel Xeon).", "r²SCAN+rVV10 single point on a slab in our DFT code, with a search for lower electronic states, 2 runs (84 to 87 atoms): 183 to 307 s each on 16 vCPUs (AMD EPYC, Intel Xeon).", "optB88-vdW single point on a slab in our DFT code, with a search for lower electronic states, 2 runs (84 to 87 atoms): 81 to 265 s each on 16 vCPUs (Intel Xeon).", "RPBE single point on a slab in our DFT code, with a search for lower electronic states, 2 runs (84 to 87 atoms): 77 to 168 s each on 16 vCPUs (AMD EPYC, Intel Xeon).", "searches for saddles and their ends with a learned potential, and not DFT (87 atoms): 15 s on one shared H100.", "rev-vdW-DF2 force constants of an adsorbate by finite differences in our DFT code (87 atoms): 744 s on 16 vCPUs (Intel Xeon)."]}